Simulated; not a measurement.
{"formula": "CaAg2O4", "space_group": "I4_1/a", "property": "lattice thermal conductivity", "of": {"temperature_K": 600}, "method": {"name": "the phonons' Boltzmann equation with three-phonon, four-phonon and isotope scattering, and wave-like tunnelling between branches, on forces from r²SCAN", "program": "The DFT code, phono3py 4.13 and FourPhonon 1.3, with our own scripts for the force constants", "known_error": "In our test of r²SCAN near 300 K on 44 crystals that are bonded in three dimensions, it lay typically 13% above single crystals' measured values and 50% above polycrystals', and one in ten was off by a factor of 2."}, "notes": ["The crystal is taken as perfectly ordered, and any mixing of its elements on one kind of site, as in a solid solution, would usually lower the conductivity, and greatly if their masses differ widely.", "The conductivity is a mean over directions, for the perfect lattice as it is at 0 K, whether or not that survives to this temperature.", "The force constants were fitted to the forces in 100 randomly displaced supercells, with Born charges found by perturbation theory with r²SCAN.", "The strongest bonds set the cubic forces' share, which says little of a loosely held atom.", "The carriers' medians are weighted by the heat that each mode carries, and that of the free path needn't be the product of the other two. These medians follow whichever modes still carry the heat, so more scattering can raise them.", "Branches are counted from the lowest at each wavevector.", "The phonons' mesh has 490 wavevectors, and a listed mode's share of the heat is that of all its equivalent wavevectors together. The modes nearest Γ also stand for the longer waves that the mesh misses, so their shares, and those of the lowest frequencies, depend on the mesh.", "Tunnelling between branches is in the conductivity, and is left out of the shares of the heat and of the medians.", "Wavevectors q are in the reciprocal axes of the conventional cell.", "The remaining notes are on the crystal's structure and ground state.", "In our tests on oxides and fluorides of Cu or Ag that is beyond divalent, the gap in r²SCAN was typically 45 to 65% narrower than HSE06's, which may itself be too wide."], "caution": "The crystal's structure or ground state is in some doubt; see the notes after the results.", "values": {"conductivity_W_per_m_K": 5.5, "conductivity_by_axis_W_per_m_K": {"a": 5.2, "b": 5.2, "c": 6.0}, "isotopically_pure_conductivity_W_per_m_K": 5.5, "conductivity_in_100_nm_grains_W_per_m_K": 4.1, "conductivity_by_axis_within_one_100_nm_grain_W_per_m_K": {"a": 3.8, "b": 3.8, "c": 4.6}, "frequency_below_which_heat_is_carried_in_100_nm_grains_cm-1": {"50%": 79, "90%": 198}, "percent_of_heat_by_the_lowest_three_branches_in_100_nm_grains": 73, "lattice_thermal_diffusivity_mm2_per_s": 1.8, "isochoric_heat_capacity_MJ_per_m3_K": 3.06, "heat_carriers": {"median_free_path_nm": 22, "median_speed_km_per_s": 2.9, "median_lifetime_ps": 7.5, "percent_of_heat_capacity_that_carries_half_the_heat": 1.2}, "frequency_below_which_heat_is_carried_cm-1": {"50%": 65, "90%": 158}, "percent_of_heat_by_frequency_cm-1": {"0 to 50": 36, "50 to 100": 42, "100 to 150": 12, "150 to 200": 4, "200 to 250": 2, "250 to 300": 1, "over 300": 5}, "percent_of_heat_by_branch": {"1": 35, "2": 25, "3": 20, "4": 2, "5": 2, "6": 2, "7 to 42": 13}, "modes_that_carry_the_most_heat": [{"branch": 2, "at": "q = (1/7, 0, 0)", "equivalent_wavevectors": 4, "frequency_cm-1": 23, "speed_km_per_s": 2.9, "lifetime_ps": 72, "percent_of_heat": 4.5}, {"branch": 3, "at": "q = (1/7, 0, 1/5)", "equivalent_wavevectors": 8, "frequency_cm-1": 58, "speed_km_per_s": 5.5, "lifetime_ps": 9.8, "percent_of_heat": 3.5}, {"branch": 3, "at": "q = (1/7, 0, 0)", "equivalent_wavevectors": 4, "frequency_cm-1": 42, "speed_km_per_s": 5.1, "lifetime_ps": 17, "percent_of_heat": 3.3}, {"branch": 1, "at": "q = (1/7, 0, 1/5)", "equivalent_wavevectors": 8, "frequency_cm-1": 27, "speed_km_per_s": 2.9, "lifetime_ps": 27, "percent_of_heat": 2.7}, {"branch": 1, "at": "q = (1/7, 0, 0)", "equivalent_wavevectors": 4, "frequency_cm-1": 20, "speed_km_per_s": 3.3, "lifetime_ps": 34, "percent_of_heat": 2.7}, {"branch": 1, "at": "q = (1/7, 1/7, 1/5)", "equivalent_wavevectors": 8, "frequency_cm-1": 36, "speed_km_per_s": 3.1, "lifetime_ps": 25, "percent_of_heat": 2.6}, {"branch": 1, "at": "q = (0, 0, 1/5)", "equivalent_wavevectors": 2, "frequency_cm-1": 19, "speed_km_per_s": 2.9, "lifetime_ps": 89, "percent_of_heat": 2.1}, {"branch": 2, "at": "q = (0, 0, 1/5)", "equivalent_wavevectors": 2, "frequency_cm-1": 19, "speed_km_per_s": 2.9, "lifetime_ps": 89, "percent_of_heat": 2.1}], "heat_capacity_weighted_anharmonic_linewidth_percent_of_frequency": 2.5, "cubic_forces_at_classical_thermal_displacements_percent_of_harmonic": 22, "four_phonon_percent_of_heat_carrying_phonons_scattering": 8, "tunnelling_percent_of_conductivity": 8}, "structure": {"origin_choice": 2, "cell": {"a": 5.939, "c": 10.056}, "sites": [["Ag", "8c", 0, 0, 0], ["Ca", "4b", 0, 0.25, 0.625], ["O", "16f", 0.1488, 0.0456, 0.8233]], "relaxed_in": "r²SCAN", "starting_structure": "a calculated one from the Materials Project"}, "ground_state": {"method": "r²SCAN", "program": "dft", "energy_above_hull_meV_per_atom": 0, "magnetic_order": "none"}, "notes_on_the_results": {"notes": ["The conductivity would be 8% higher without four-phonon scattering, and unchanged in the relaxation-time approximation.", "Our own correction for the longest sound waves, which phono3py's mesh samples poorly, gives 12% of the conductivity.", "The grains' walls are taken to scatter every phonon. The conductivity in grains includes 0.44 W/(m K) of tunnelling, which was calculated again with the walls' scattering added to the modes' widths. The values by axis within one grain include tunnelling.", "Tunnelling isn't calculated again for the mean values without four-phonon scattering and with one isotope of each element, but is held at 0.44 W/(m K).", "By the fitted force constants, the lowest optical mode at Γ is 131 cm⁻¹, moving the atoms mostly perpendicular to c, with 85% of its kinetic energy on Ag and 15% on O; and the lowest mode of the waves that double the cell, at q = (1/2, 0, 1/2), is 85 cm⁻¹, moving the atoms mostly perpendicular to c, with 53% of its kinetic energy on Ag, 28% on O and 20% on Ca. A mode can be low because its atoms are heavy, so these shares needn't show which atom is held most loosely.", "A separate calculation of its harmonic spectrum, by frozen waves, found no imaginary mode at its own wavevectors.", "The remaining notes are on the crystal's structure and ground state.", "Learned potentials relaxed some other structures of this formula and put them higher, and DFT didn't calculate them, so one may still be lower."]}, "run_times": {"this_property": ["Drawing of randomly displaced supercells: 2 s on 4 vCPUs (AMD EPYC).", "r²SCAN single point, 90 runs: from 7 s (56 atoms, 9 k-points) to 27 s (70 atoms, 16 k-points) on 16 vCPUs (AMD EPYC), summing to 21 min.", "r²SCAN single point, 14 runs (42 atoms): from 20 s (9 k-points) to 35 s (12 k-points) on 4 vCPUs (AMD EPYC), summing to 6.8 min.", "r²SCAN DFPT permittivity and Born charges with their ground state (14 atoms, 128 k-points, further k-points of its own for the field's response): 43 s on 4 vCPUs (Intel Xeon 6975P-C).", "phono3py and FourPhonon, phonon Boltzmann transport with three-phonon scattering and randomly sampled four-phonon processes, after a fit of force constants to given forces (14 atoms, 490 three-phonon q-points): 4.2 min on 16 vCPUs (Intel Xeon).", "Together these used 7.2 vCPU-hours."]}}